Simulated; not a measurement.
{"formula": "Y2PdPt9", "space_group": "P4/mmm", "property": "electric field gradients and quadrupole couplings", "method": {"name": "r²SCAN", "program": "our DFT code", "known_error": "These runs use's own PAW data, which differ from the ground state's."}, "notes": ["The gradients are for atoms at rest. Vzz is the tensor's principal value of largest size. A coupling is the size of eQVzz/h, for the isotope's tabulated quadrupole moment Q (Stone, IAEA, INDC(NDS)-0833, 2021). A site's number counts its element's sites in the structure's order.", "Spin–orbit coupling is left out, which can move the gradients at and beside Pt. In our tests it moved some heavy elements' by next to nothing, and Bi's in Bi₂Se₃ by over half."], "caution": "Some of these results are doubtful; see the notes after them.", "values": {"sites": {"Y": {"Vzz_1e21_V_per_m2": -0.67, "asymmetry": 0.0}, "Pd": {"Vzz_1e21_V_per_m2": -3.37, "asymmetry": 0.0, "isotope": "105Pd", "quadrupole_coupling_size_MHz": 53.8, "highest_NQR_line_MHz": 16.1}, "Pt1": {"Vzz_1e21_V_per_m2": 4.04, "asymmetry": 0.0, "Vzz_axis": "along c"}, "Pt2": {"Vzz_1e21_V_per_m2": -10.5, "asymmetry": 0.85, "Vzz_axis": "at right angles to c"}, "Pt3": {"Vzz_1e21_V_per_m2": -13.9, "asymmetry": 0.0, "Vzz_axis": "along c"}, "Pt4": {"Vzz_1e21_V_per_m2": -2.91, "asymmetry": 0.04, "Vzz_axis": "at right angles to c"}}}, "structure": {"cell": {"a": 4.039, "c": 12.17}, "sites": [["Y", "2g", 0, 0, 0.329], ["Pd", "1a", 0, 0, 0], ["Pt", "1c", 0.5, 0.5, 0], ["Pt", "2e", 0, 0.5, 0.5], ["Pt", "2h", 0.5, 0.5, 0.3295], ["Pt", "4i", 0, 0.5, 0.1585]], "relaxed_in": "r²SCAN", "starting_structure": "a calculated one from the Alexandria database"}, "ground_state": {"method": "r²SCAN", "program": "our DFT code", "energy_above_hull_meV_per_atom": 56, "magnetic_order": "none"}, "notes_on_the_results": {"notes": ["At Pt1, a coarser mesh of k-points changes the gradient by 11%.", "By Löwdin's projections in our DFT code, Pt1's d orbitals hold 8.96 electrons, and dxy + dx²−y² − (dxz + dyz)/2 − dz² is +0.11, with z along the axis of Vzz; Pt2's d orbitals hold 9.02 electrons, and dxy + dx²−y² − (dxz + dyz)/2 − dz² is +0.07, with z along the axis of Vzz; Pt3's d orbitals hold 9.01 electrons, and dxy + dx²−y² − (dxz + dyz)/2 − dz² is +0.07, with z along the axis of Vzz. These counts move charge from anions to cations, so they compare only between sites with like neighbours, and to about 0.03 electron. A positive imbalance makes Vzz more positive, but uneven p orbitals, which aren't counted, often outweigh it.", "The gradient at Pd, Pt1, Pt2, Pt3 and Pt4 is what is left of large parts that cancel. In our repeats of gradients over 0.3 × 10²¹ V/m² that passed our other checks, our DFT code's and VASP's sizes differed by over a quarter at 3 of 36 sites of Pd.", "At Y and Pd, a coarser mesh of k-points may change the gradient by up to a quarter, or by 0.04 × 10²¹ V/m² where it is small.", "We haven't compared a gradient at Pt1, Pt2, Pt3 and Pt4 with measurement, so the known error doesn't cover it.", "Where the asymmetry is near 1, Vzz's sign and axis say little."]}, "run_times": {"this_property": ["Our DFT code, r²SCAN single point with electric field gradients (12 atoms, 968 k-points): 50 s on 4 vCPUs (Intel Xeon).", "Our DFT code, r²SCAN single point with electric field gradients on a coarser k-mesh as a check (12 atoms, 432 k-points): 54 s on 4 vCPUs (Intel Xeon).", "Our DFT code, r²SCAN single point (12 atoms, 432 k-points): 65 s on 4 vCPUs (Intel Xeon).", "Together these used 11 vCPU-minutes."]}}